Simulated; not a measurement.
{"material": "amorphous SiO₂/largely crystalline HfO₂ with an oxide layer of 75% Sc and 25% Ba", "family": "dipole layers between amorphous silica and largely crystalline hafnia", "design": {"dopant": "Ba", "codopant": "Sc", "share": 75}, "added_cations_1e14_per_cm2": {"Ba": 1.81, "Sc": 5.44}, "method": "Learned potentials made this structure. NEP89 quenched the two films, and PET-MAD relaxed them, and then, with every mass set to 25 u, melted the middle of the stack at 5000 K, held it at 3200 K for 4.5 ps, cooled it to 1400 K in 9 ps and then to 100 K, and relaxed it. r²SCAN at 500 eV (PAW, Γ point, dipole correction) then relaxed it for up to 12 steps, towards 0.12 eV/Å. Atoms tagged 0 stayed where the potentials put them, and those tagged 2 moved as one body. The undoped stacks' and crystalline oxides' values were calculated beforehand in the DFT code, with the same PAW files. A threshold shift is the vacuum step of a blank, which is the same stack with a layer of HfO₂, less this stack's.", "check_against_measurements": "This method missed its check: for six elements, differences between mean shifts were 0.32 V off, where 0.25 was allowed and predicting no change gives 0.44. That supports a large change's direction, and not its size. The other quantities are unchecked. No measured shift was compared for Ba. Measured with Sc alone, in other stacks: −0.05 V for a whole film of its oxide, with fixed charge taken out (Adachi et al., ECS Transactions 11(4), 157, 2007).", "limits": "There is no silicon channel, gate metal or fixed charge, and the layer was put at the interface by hand. The potentials have no explicit long-range electrostatics. PET-MAD's energies favour large dipoles more than r²SCAN's do, so it probably exaggerates differences between layers. The slab's free faces can set its gap. The melt's height is fixed by an assumed volume for each oxide, which the added thickness mostly repeats.", "note": "This is one small glass. Its step scatters from glass to glass by 0.6 to 1.2 V, depending on the layer, so only the mean of many is a prediction. A state's shares are as the DFT code divides it among the atoms, and another division would give other shares.", "zero_of_the_shifts": "The blank only adds HfO₂ to HfO₂, which should shift nothing, yet its vacuum step lies 0.26 ± 0.05 V from that of the stack with no layer, for an unknown cause. So the zero of these shifts is unsure by about that much, and those from the blank were mostly more negative than the measured ones.", "threshold_shift_of_all_cells_V": {"mean": -0.555, "standard_error": 0.081, "cells": 128, "mean_from_the_stack_with_no_layer": -0.291}, "r2SCAN": {"vacuum_step_hafnia_less_silica_eV": -1.532, "slab_gap_eV": 3.363, "highest_filled_state_shares": {"O": 0.95, "Si": 0.0, "Hf": 0.03, "Sc": 0.03, "Ba": 0.0}, "lowest_empty_state_shares": {"O": 0.4, "Si": 0.0, "Hf": 0.59, "Sc": 0.01, "Ba": 0.0}, "threshold_shift_V": 0.43, "largest_force_left_eV_per_angstrom": 0.489, "dopants": {"Ba": {"effective_coordination_number": 5.04, "oxygen_bond_angstrom": 2.76, "share_of_its_oxygens_on_Si": 0.75, "share_of_its_oxygens_on_Hf": 0.5}, "Sc": {"effective_coordination_number": 5.07, "oxygen_bond_angstrom": 2.094, "share_of_its_oxygens_on_Si": 0.29, "share_of_its_oxygens_on_Hf": 0.57}}, "Si_O_Si_bridges": 42, "oxygens_on_one_Si": 12, "O_O_bonds": 0}, "structure_from_the_learned_potentials": {"cell_angstrom": [10.5, 10.5, 29.0], "elements": "O Si O Si O O Si Si O Si O Si O O O O Si O O O O Si Si O O O Si O O O O O Si O O O O Si O O O O Si O O Si Si Si O O O Si O O Si O O O O O O Si Si O O O O O Si Si Si Si O O O O O Hf O Hf O Hf O O O O Hf O O O Hf O O O Hf Hf O O O O O Hf O O O Hf O O O O O Hf Hf Hf Hf Hf Hf O O Hf O O O O Hf Hf O Hf O O Hf O Hf O O O O Hf Hf Hf O O O O O Sc Sc Ba Sc O O Sc O Sc O O O O Sc O Ba O O", "tags": "1100011110000011101010000110011010101000100101000000110010011111111111001212111211112212122112111112212212221221121221222122121222221111221212111111111111111111111", "positions_angstrom": [[5.854, 9.143, 15.47], [7.077, 3.504, 10.857], [5.775, 4.204, 5.611], [0.482, 7.724, 6.254], [7.397, 4.171, 7.62], [2.924, 3.87, 10.058], [5.528, 9.772, 11.24], [6.819, 9.181, 14.082], [5.896, 3.796, 11.912], [7.151, 4.893, 6.174], [1.87, 5.605, 8.489], [2.647, 4.184, 8.5], [4.549, 8.046, 6.512], [10.038, 4.964, 7.485], [6.738, 2.524, 9.644], [7.423, 4.965, 10.172], [6.553, 6.338, 9.782], [0.224, 9.252, 5.71], [7.633, 7.569, 9.711], [6.677, 8.81, 7.625], [4.813, 0.694, 11.705], [1.114, 0.074, 6.162], [10.056, 5.0, 5.854], [2.691, 8.866, 8.415], [0.391, 0.531, 7.53], [1.293, 4.778, 12.007], [2.674, 4.004, 11.649], [0.072, 7.45, 7.829], [1.223, 1.496, 5.381], [10.292, 5.994, 10.03], [10.345, 1.399, 12.438], [8.544, 4.627, 5.35], [2.802, 9.11, 10.05], [0.797, 4.043, 5.374], [2.768, 2.466, 12.148], [3.434, 2.932, 5.665], [6.781, 9.958, 10.151], [5.918, 7.465, 7.143], [4.088, 4.281, 7.764], [10.306, 6.548, 5.372], [7.845, 7.897, 14.069], [8.363, 1.619, 7.715], [0.286, 5.98, 8.51], [10.103, 3.51, 10.659], [2.669, 10.062, 6.215], [0.346, 6.134, 15.788], [9.507, 0.617, 8.338], [7.537, 9.067, 8.97], [5.611, 6.534, 8.435], [2.092, 7.518, 6.202], [8.942, 9.605, 8.442], [4.738, 3.371, 6.568], [8.092, 2.55, 11.737], [9.677, 1.086, 9.903], [7.131, 2.637, 8.105], [1.788, 3.089, 7.627], [9.323, 5.639, 12.347], [5.706, 2.26, 7.338], [6.842, 6.506, 6.206], [9.316, 5.609, 15.45], [4.402, 8.915, 10.446], [9.599, 2.061, 11.198], [5.28, 5.285, 12.246], [5.495, 6.316, 11.017], [3.715, 4.958, 12.483], [1.79, 8.212, 10.862], [5.96, 9.065, 12.652], [2.521, 0.204, 10.565], [3.171, 0.881, 11.912], [10.354, 4.985, 11.284], [1.808, 2.898, 5.99], [3.081, 8.616, 6.85], [3.814, 6.084, 18.183], [2.086, 9.024, 23.646], [9.151, 0.103, 20.065], [5.586, 9.022, 23.642], [10.474, 10.468, 15.167], [0.312, 6.02, 19.271], [0.596, 4.064, 18.473], [3.837, 2.624, 23.208], [0.794, 1.507, 17.83], [3.725, 0.746, 19.344], [4.377, 0.681, 17.38], [4.059, 9.046, 18.79], [3.839, 4.094, 21.818], [7.339, 4.093, 21.826], [8.067, 5.885, 13.83], [2.095, 6.581, 23.591], [2.769, 9.253, 15.956], [0.336, 4.097, 21.83], [7.336, 2.62, 23.213], [1.544, 7.795, 19.48], [7.28, 0.131, 17.931], [9.086, 6.58, 23.598], [3.974, 4.214, 19.157], [0.422, 2.31, 19.534], [2.278, 1.908, 15.414], [10.193, 9.651, 17.62], [6.489, 7.776, 18.356], [2.09, 3.772, 23.638], [7.34, 1.368, 21.627], [5.753, 9.403, 17.556], [3.845, 6.622, 21.632], [0.329, 1.371, 21.632], [3.582, 3.627, 17.22], [5.589, 5.211, 22.114], [0.334, 9.342, 21.833], [7.339, 6.62, 21.636], [2.657, 2.574, 19.488], [3.835, 9.342, 21.826], [9.084, 3.771, 23.646], [8.168, 3.984, 16.369], [1.555, 3.192, 16.777], [3.838, 7.873, 23.219], [3.459, 7.342, 19.604], [0.336, 7.876, 23.226], [9.086, 5.212, 22.122], [1.887, 0.021, 19.977], [5.588, 1.328, 23.578], [7.337, 7.872, 23.222], [3.835, 1.367, 21.627], [9.321, 7.601, 19.454], [7.339, 9.34, 21.828], [5.588, 6.578, 23.592], [10.498, 9.204, 19.475], [0.335, 2.624, 23.216], [2.264, 5.344, 20.035], [5.588, 10.456, 22.109], [0.339, 6.623, 21.641], [9.084, 9.023, 23.65], [2.085, 10.459, 22.115], [5.584, 3.77, 23.639], [7.497, 6.362, 19.352], [8.076, 5.3, 17.848], [7.826, 3.927, 14.294], [9.164, 5.187, 20.111], [2.085, 1.332, 23.583], [9.085, 10.46, 22.116], [7.248, 1.401, 19.472], [2.09, 5.213, 22.116], [5.177, 1.727, 14.884], [9.083, 1.329, 23.589], [10.162, 2.691, 15.806], [5.606, 5.333, 19.98], [7.579, 2.027, 16.21], [0.644, 1.542, 14.294], [9.401, 0.959, 16.903], [0.194, 8.894, 12.514], [5.384, 2.498, 16.773], [0.631, 7.392, 14.802], [5.999, 5.867, 13.556], [3.584, 0.357, 15.195], [5.566, 2.613, 18.969], [0.902, 8.918, 16.149], [0.45, 6.742, 17.297], [8.932, 2.321, 18.738], [5.59, 0.176, 20.022], [7.592, 0.099, 13.987], [6.996, 1.974, 14.197], [1.44, 4.927, 15.691], [4.173, 5.871, 15.682], [6.172, 4.268, 16.354], [2.615, 0.203, 13.29]]}, "structure_after_r2SCAN": {"cell_angstrom": [10.5, 10.5, 29.0], "elements": "O Si O Si O O Si Si O Si O Si O O O O Si O O O O Si Si O O O Si O O O O O Si O O O O Si O O O O Si O O Si Si Si O O O Si O O Si O O O O O O Si Si O O O O O Si Si Si Si O O O O O Hf O Hf O Hf O O O O Hf O O O Hf O O O Hf Hf O O O O O Hf O O O Hf O O O O O Hf Hf Hf Hf Hf Hf O O Hf O O O O Hf Hf O Hf O O Hf O Hf O O O O Hf Hf Hf O O O O O Sc Sc Ba Sc O O Sc O Sc O O O O Sc O Ba O O", "tags": "1100011110000011101010000110011010101000100101000000110010011111111111001212111211112212122112111112212212221221121221222122121222221111221212111111111111111111111", "positions_angstrom": [[6.315, 9.377, 15.262], [7.089, 3.492, 10.816], [5.775, 4.204, 5.611], [0.482, 7.724, 6.254], [7.397, 4.171, 7.62], [2.943, 3.884, 10.055], [5.579, 9.856, 11.174], [7.17, 9.19, 13.835], [5.898, 3.757, 11.845], [7.151, 4.893, 6.174], [1.87, 5.605, 8.489], [2.647, 4.184, 8.5], [4.549, 8.046, 6.512], [10.038, 4.964, 7.485], [6.706, 2.517, 9.622], [7.427, 4.956, 10.139], [6.553, 6.332, 9.783], [0.224, 9.252, 5.71], [7.611, 7.584, 9.723], [6.677, 8.81, 7.625], [4.924, 0.828, 11.534], [1.114, 0.074, 6.162], [10.056, 5.0, 5.854], [2.691, 8.866, 8.415], [0.391, 0.531, 7.53], [1.267, 4.829, 11.978], [2.654, 4.075, 11.628], [0.072, 7.45, 7.829], [1.223, 1.496, 5.381], [10.292, 6.059, 10.012], [10.458, 1.51, 12.364], [8.544, 4.627, 5.35], [2.82, 9.189, 10.032], [0.797, 4.043, 5.374], [2.712, 2.511, 12.123], [3.434, 2.932, 5.665], [6.837, 10.01, 10.112], [5.918, 7.465, 7.143], [4.088, 4.281, 7.764], [10.306, 6.548, 5.372], [7.999, 7.792, 13.889], [8.363, 1.619, 7.715], [0.286, 5.98, 8.51], [10.048, 3.617, 10.625], [2.669, 10.062, 6.215], [0.912, 6.272, 15.339], [9.507, 0.617, 8.338], [7.537, 9.067, 8.97], [5.611, 6.534, 8.435], [2.092, 7.518, 6.202], [8.942, 9.605, 8.442], [4.738, 3.371, 6.568], [8.105, 2.466, 11.63], [9.75, 1.115, 9.872], [7.131, 2.637, 8.105], [1.788, 3.089, 7.627], [9.274, 5.823, 12.283], [5.706, 2.26, 7.338], [6.842, 6.506, 6.206], [9.905, 5.696, 15.138], [4.427, 8.975, 10.444], [9.67, 2.122, 11.137], [5.312, 5.232, 12.209], [5.492, 6.303, 11.006], [3.73, 4.976, 12.452], [1.777, 8.367, 10.874], [6.046, 9.18, 12.596], [2.613, 0.335, 10.42], [3.296, 0.971, 11.752], [10.304, 5.083, 11.295], [1.808, 2.898, 5.99], [3.081, 8.616, 6.85], [4.685, 6.42, 17.657], [2.972, 9.346, 23.172], [10.178, 0.61, 19.565], [6.472, 9.344, 23.168], [11.004, 10.629, 14.808], [1.164, 6.282, 18.796], [1.392, 4.299, 18.028], [4.723, 2.946, 22.734], [1.567, 1.693, 17.427], [4.544, 1.09, 18.878], [5.16, 0.985, 16.938], [4.868, 9.365, 18.403], [4.725, 4.416, 21.343], [8.224, 4.414, 21.352], [8.133, 5.667, 13.933], [2.981, 6.903, 23.116], [3.427, 9.338, 15.568], [1.222, 4.418, 21.355], [8.222, 2.942, 22.738], [2.41, 8.075, 18.944], [8.228, 0.316, 17.62], [9.972, 6.902, 23.123], [4.818, 4.524, 18.618], [1.203, 2.521, 19.08], [3.008, 2.038, 15.092], [10.988, 9.804, 17.208], [7.31, 8.054, 17.996], [2.976, 4.094, 23.164], [8.226, 1.689, 21.152], [6.583, 9.714, 17.311], [4.731, 6.944, 21.158], [1.215, 1.692, 21.157], [4.358, 3.968, 16.711], [6.475, 5.533, 21.64], [1.22, 9.664, 21.358], [8.225, 6.942, 21.161], [3.463, 2.883, 18.972], [4.721, 9.664, 21.351], [9.97, 4.093, 23.172], [9.149, 3.944, 16.177], [2.343, 3.417, 16.343], [4.724, 8.195, 22.744], [4.333, 7.608, 19.13], [1.222, 8.197, 22.751], [9.972, 5.534, 21.648], [2.745, 0.33, 19.527], [6.474, 1.65, 23.104], [8.222, 8.194, 22.748], [4.721, 1.689, 21.152], [10.186, 7.889, 19.041], [8.224, 9.661, 21.353], [6.474, 6.9, 23.117], [11.394, 9.468, 19.044], [1.221, 2.946, 22.742], [3.143, 5.653, 19.543], [6.473, 10.778, 21.635], [1.224, 6.945, 21.166], [9.97, 9.345, 23.176], [2.971, 10.781, 21.64], [6.47, 4.092, 23.164], [8.339, 6.614, 18.911], [8.85, 5.441, 17.504], [8.664, 3.767, 13.874], [10.052, 5.461, 19.664], [2.971, 1.654, 23.108], [9.971, 10.781, 21.641], [8.072, 1.753, 18.985], [2.975, 5.534, 21.642], [5.901, 1.866, 14.454], [9.968, 1.651, 23.115], [10.915, 2.853, 15.453], [6.436, 5.644, 19.512], [8.308, 2.056, 15.834], [1.348, 1.643, 13.896], [10.123, 1.048, 16.502], [-0.072, 8.895, 12.376], [6.103, 2.912, 16.176], [1.213, 7.531, 14.364], [6.079, 5.758, 13.507], [4.326, 0.521, 14.912], [6.366, 2.943, 18.434], [1.52, 9.091, 15.663], [1.168, 6.935, 16.823], [9.63, 2.727, 18.076], [6.449, 0.493, 19.51], [8.142, -0.06, 13.54], [7.798, 1.932, 13.839], [2.058, 5.11, 15.228], [4.243, 6.909, 15.155], [7.217, 4.51, 15.752], [2.905, 0.277, 13.16]]}, "run_times": ["melt and quench of 2 cells with the learned potential PET-MAD, 64 runs (163 atoms): 2,089 to 5,390 s each on 4 vCPUs (AMD EPYC, Intel Xeon).", "r²SCAN relaxation, 128 runs (163 atoms): 116 to 1,160 s each on 16 vCPUs (AMD EPYC, Intel Xeon).", "HSE06 single point, 4 runs (163 atoms): 442 to 1,558 s each on 16 vCPUs (AMD EPYC, Intel Xeon)."]}